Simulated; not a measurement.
{"formula": "Sr2NpPuN4", "space_group": "P2/m", "property": "orbital make-up of the electronic states", "method": {"name": "r²SCAN, with Löwdin's projections of the states", "program": "our DFT code", "known_error": "In our tests on 61 crystals, our DFT code and VASP agreed within 0.05 eV on a centre and 1 point on a share nine times in ten, but another choice of orbitals often changes a share by 10 to 60% of itself, and typically moves a centre by 0.1 eV, or by 0.3 for an early metal's d and 0.7 for a metal's p."}, "notes": ["Our DFT code projects the states on free atoms' orbitals, made orthogonal by Löwdin's method, and our own script averages over energy, so counts and shares are approximate.", "A shell's centre is the mean energy of the middle 80% of its filled states, over all its element's atoms, and its marks are the means around their 10% and 90% points. Its count includes its share of the bonds, so a formally empty shell has one too.", "What a shell has below the lowest energy that is counted, as in the 2s bands of N, O and F, is left out, so its count can be short.", "Energies are from the Fermi level, and states are counted down to −12 eV. A shell may have gaps between its marks, so its centre is a mean and needn't be a level. Weight in a distant band can pull a mark far out, and the centre too.", "In reality the 5f states of Np and Pu are much changed by spin–orbit coupling and by correlation, which are left out, so their figures are only a rough guide.", "Densities of states are of both spins, and are converged to about 5%, except beside narrow peaks and in dips. Those at the Fermi level are averaged over about 0.1 eV, so beside a steep edge they take in its tail.", "The rest of the states lies in shells that aren't named, such as most elements' outer s, or in no orbital, as between the atoms. Most metals' empty p shells aren't projected on, so their neighbours' counts and shares take in part of that weight.", "The empty d shell of Sr is projected on for the shares, and not for the counts.", "The d shells of Sr, Np and Pu are wide enough to take in part of the neighbours' states, so their weight in the filled states and at the Fermi level can be too high.", "The remaining notes are on the crystal's structure and ground state.", "A partly filled 5f shell has several states in r²SCAN, and a calculation can end in one that is up to 0.1 eV per atom above the lowest, with another gap and another ranking of the magnetic orders. In our tests, r²SCAN's volumes for metals with moments on uranium, plutonium or americium ran from 6% too small to 15% too large.", "The ground state's moments on neptunium and plutonium are the spins alone, without the orbital moments that spin–orbit coupling brings. The real moments on neptunium and plutonium, and their order, may be quite different, and in many such metals they vanish.", "DFT can miss strong correlation in the 5f bands of neptunium and plutonium, so the real states at the Fermi level may be quite different.", "r²SCAN can give a metal moments that are too large, or that the real one lacks, and can choose the wrong order."], "caution": "Some of these results are doubtful; see the notes after them.", "values": {"filled_shells": {"Np 6d": {"electrons_per_atom": 1.7, "centre_eV": -3.14, "lower_mark_eV": -4.2, "upper_mark_eV": -1.8}, "Np 5f": {"electrons_per_atom": 3.8, "centre_eV": -1.15, "lower_mark_eV": -2.8, "upper_mark_eV": -0.4}, "Pu 6d": {"electrons_per_atom": 1.7, "centre_eV": -3.05, "lower_mark_eV": -4.2, "upper_mark_eV": -1.6}, "Pu 5f": {"electrons_per_atom": 4.9, "centre_eV": -1.62, "lower_mark_eV": -2.9, "upper_mark_eV": -0.6}, "N 2p": {"electrons_per_atom": 4.1, "centre_eV": -2.72, "lower_mark_eV": -3.9, "upper_mark_eV": -1.6}}, "states_at_the_fermi_level_per_eV_per_atom": 0.097, "mean_states_per_eV_per_atom_in_ranges_from_the_fermi_level": {"−1.5 to 0 eV": 0.54, "−0.3 to 0 eV": 0.24, "0 to 0.3 eV": 0.38, "0 to 1.5 eV": 0.65}, "shares_at_the_fermi_level_percent": {"Pu 5f": 63, "Np 5f": 14, "Sr 4d": 9, "N 2p": 8, "Np 6d": 3, "Pu 6d": 2, "the rest": 1}, "states_at_the_fermi_level_per_eV_per_atom_of_its_element": {"Sr 4d": 0.034, "Np 6d": 0.025, "Np 5f": 0.11, "Pu 6d": 0.019, "Pu 5f": 0.49, "N 2p": 0.015}}, "structure": {"cell": {"a": 6.217, "b": 3.584, "c": 6.33, "beta": 109.42}, "sites": [["Sr", "1a", 0, 0, 0], ["Sr", "1e", 0.5, 0.5, 0], ["Np", "1f", 0, 0.5, 0.5], ["Pu", "1g", 0.5, 0, 0.5], ["N", "2m", 0.2314, 0, 0.7028], ["N", "2n", 0.2636, 0.5, 0.2959]], "relaxed_in": "r²SCAN", "starting_structure": "a calculated one from the Alexandria database"}, "ground_state": {"method": "r²SCAN", "program": "our DFT code", "energy_above_hull_meV_per_atom": 9, "magnetic_order": "ferromagnetic", "kind_of_order_is_decided_in_this_method": false}, "notes_on_the_results": {"notes": ["Averaged over about 0.1 eV, the curve that gives the ranges' means has 0.245 at its own Fermi level, so the figures at the Fermi level depend much on how the states are smeared and sampled.", "Within 1.5 eV of the Fermi level the density of states, per eV and atom and averaged over about 0.1 eV, is highest (1.04) at the upper end of that range. Within 1.5 eV of the Fermi level it is lowest (0.20) at −0.10 eV.", "The remaining notes are on the crystal's structure and ground state.", "The magnetic order is undecided, since the lowest states are too close to rank with confidence.", "The magnetic order is in doubt, since the runs that ranked the orders may have filled the orbitals differently.", "The ground state's bands, in r²SCAN, touch or overlap only slightly, and that functional can close a real gap.", "Spin–orbit coupling takes the ground state's density of states at the Fermi level from 0.10 to 0.25 per eV per atom."]}, "run_times": {"this_property": ["Our DFT code, r²SCAN single point with density of states, 2 runs (8 atoms, 360 k-points, 2,178-point k-mesh for the density of states, spin-polarised): 2.3 to 4.2 min each on 16 vCPUs (Intel Xeon).", "Of these, the runs added for the analysis of the shells (methods run: r²SCAN) used 36 vCPU-minutes.", "Of these, the runs added for the analysis of the Fermi level (methods run: r²SCAN) used 67 vCPU-minutes.", "A calculation may also rest on runs that weren't added for it."]}}